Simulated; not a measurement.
{"formula": "Na2BeSiO4", "space_group": "P2_1/c", "property": "point defect", "of": {"defect": "Al on Be's site"}, "method": {"name": "r²SCAN supercell at one k-point, searched from several starting structures in PBEsol, corrected for its size, and set against HSE06's band edges", "program": "VASP 6.6.1, with our DFT code for the band edges and the permittivity, and pydefect 0.10.1 for the correction"}, "notes": ["Charges from +1 to −1 were calculated, in a supercell of 128 atoms whose images lie 12.1 Å apart. There, at one mean-value k-point, away from Γ, VASP relaxed eleven defect structures with PBEsol, and then, with r²SCAN, the best at each charge that the defect held. A relaxation stops, often at its first step in the second functional, once it is predicted to gain under 4 meV more in the first or 8 meV in the second, and that gain is counted. One that runs out of steps may have up to 50 meV left. The size correction (after Kumagai and Oba) uses a static permittivity of 4.8 to 7.7 by axis.", "The remaining notes are on the crystal's structure and ground state.", "The gap in r²SCAN is typically 20 to 30% too narrow, by our tests."], "caution": "Some of these results are doubtful; see the notes after them.", "structure": {"cell": {"a": 7.023, "b": 4.938, "c": 9.896, "beta": 90.03}, "sites": [["Na", "4e", 0.0015, 0.2097, 0.1102], ["Na", "4e", 0.2642, 0.6837, 0.1397], ["Be", "4e", 0.499, 0.6582, 0.412], ["Si", "4e", 0.278, 0.156, 0.3419], ["O", "4e", 0.0605, 0.2354, 0.3756], ["O", "4e", 0.3143, 0.6635, 0.8787], ["O", "4e", 0.3174, 0.207, 0.1807], ["O", "4e", 0.4385, 0.168, 0.9254]], "relaxed_in": "r²SCAN", "starting_structure": "a calculated one from the Materials Project"}, "values": {"host_band_gap_eV": 6.53, "stable_charges": [1, 0], "further_charges_may_be_stable": true, "transition_levels": [{"charges": "+1/0", "above_valence_band_eV": null, "below_conduction_band_eV": null}], "formation_energy_with_fermi_level_at_valence_band_top_eV": {"+1": -3.5, "0": null, "-1": 8.97}, "formation_energy_with_fermi_level_in_mid_gap_eV": -0.24, "growth_for_these_energies": {"favours_the_defect": "most", "chemical_potentials_from_elements_at_0_K_eV": {"Al": -1.16, "Be": -1.24}, "in_equilibrium_with": ["elemental Si", "solid Na₂SiO₃ from the Materials Project", "solid NaAlO₂ from the Materials Project", "solid Na₃BeAlSi₂O₈ from the Materials Project"]}, "unpaired_electrons": {"+1": 0, "0": 1}}, "ground_state": {"method": "r²SCAN", "program": "our DFT code", "energy_above_hull_meV_per_atom": 0, "magnetic_order": "none"}, "notes_on_the_results": {"notes": ["Aligned by the mean electrostatic potential, HSE06's valence-band top lies 0.83 eV below r²SCAN's, and its conduction-band bottom 0.20 eV above r²SCAN's, whose gap is 5.49 eV with the supercell's settings. Unless it is said below, a deep level stays put while those edges move, so its depth changes by that edge's shift.", "It isn't known whether the defect can turn negative.", "At a charge of +1, it has 4 O at 1.71 to 1.76 Å, where Be had 4 O at 1.60 to 1.67 Å. At a charge of 0 the defect has the localised electron. 26% of its orbital is on one Al, with 48% in all on four O and 8% on one Na nearby. The Al's 4 bonds to O, of 1.71 to 1.76 Å, lengthen by between 0.07 and 0.15 Å. The Al moves 0.37 Å relative to those neighbours.", "At a charge of −1 it or the atoms near it can rearrange, but the best such structure that was found misses being stable by 0.61 eV where it comes nearest: it has 4 O at 1.80 to 1.97 Å, where Be had 4 O at 1.60 to 1.67 Å, and lies 0.4 Å off the site.", "The following capture's numbers are only for information, and aren't settled, since the energy of one of its two charges isn't. At a charge of 0 the defect can capture a hole from the valence-band top, which frees 5.34 eV. The atoms then move, by 3.6 amu^½ Å in mass-weighted distance, and give 2.18 eV to phonons, so the emission peaks at 3.16 eV. Of that relaxation, 0.42 eV is the correction for the cell's size, mostly for the ions' polarisation beyond it. The motion and its forces are only those within the cell. By the forces that set off that motion, the phonons' mean energy is 66 meV, and so the Huang–Rhys factor is 33. That makes the band 0.89 eV wide at half its height in the cold, and 0.97 eV at 300 K. The two states' parabolas cross 1.1 eV up, which is the classical barrier to capture without light. Any error in HSE06's gap passes into these energies.", "At a charge of 0 the electron is loosely trapped. In our tests such ones came out up to 1.1 eV deeper than in HSE06, so that charge's energy and levels aren't settled.", "These numbers aren't settled, and are only for information. With the Fermi level at the valence-band top, the formation energy came out at 1.84 eV at a charge of 0. A localised carrier's energy is from an orbital of the distorted cell without it, and moves with its band edge from r²SCAN to HSE06. Counted from the valence-band top, the runs put the level (+1/0) at 5.34 eV.", "O₂ is taken as no richer than at 1000 K and 1 bar, and all else is at 0 K. With the Fermi level less than 3.50 eV above the valence-band top its energy is below zero, so it would form until it had pushed the Fermi level back.", "Only the nearest neighbours are listed, so longer bonds may be left out. HSE06 often makes so wide a gap too narrow, by a few tenths of an eV or, in the widest, by over 2 eV, so levels may lie further from one edge or both than is given, and one just inside the true gap may be missed. The edges' error also passes into the formation energies of charged states, and of those with a shallow or localised carrier."], "on_the_method": {"known_error": "Twenty donors' levels were 0.15 eV from measured ones on average, but the seven deeper than 0.1 eV were 0.4 off and the worst 1.4; formation energies were 0.5 eV off for Schottky and Frenkel pairs, nearly all in halides, and a like calculation of neutral oxygen vacancies was 0.8 eV off."}}, "run_times": {"this_property": ["Our DFT code, r²SCAN single point (32 atoms, 32 k-points): 15 s on 4 vCPUs (Intel Xeon 6975P-C).", "Our DFT code, HSE06 single point with band energies (32 atoms, 18 k-points, bands at 1 k-point): 2.2 min on 16 vCPUs (Intel Xeon).", "Our DFT code, r²SCAN single point with band energies (32 atoms, 72 k-points, bands at 4 k-points): 41 s on 4 vCPUs (Intel Xeon Platinum 8488C).", "Our DFT code, r²SCAN DFPT Γ-point phonons, permittivity and Born charges with their ground state (32 atoms, 32 k-points, further k-points of its own for the field's response): 40 s on 16 vCPUs (AMD EPYC).", "pydefect, finite-size charge corrections, 18 runs: 2 to 3 s each on 4 vCPUs (AMD EPYC), summing to 37 s.", "Its runs, timed or not, include those on the perfect crystal, and any on an element, but not those behind its hull of competing phases."]}}